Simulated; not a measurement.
{"formula": "Ba2Pt4SnAs3", "space_group": "P-4m2", "property": "orbital make-up of the electronic states", "method": {"name": "r²SCAN, with Löwdin's projections of the states", "program": "our DFT code", "known_error": "In our tests on 61 crystals, our DFT code and VASP agreed within 0.05 eV on a centre and 1 point on a share nine times in ten, but another choice of orbitals often changes a share by 10 to 60% of itself, and typically moves a centre by 0.1 eV, or by 0.3 for an early metal's d and 0.7 for a metal's p."}, "notes": ["Our DFT code projects the states on free atoms' orbitals, made orthogonal by Löwdin's method, and our own script averages over energy, so counts and shares are approximate.", "A shell's centre is the mean energy of the middle 80% of its filled states, over all its element's atoms, and its marks are the means around their 10% and 90% points. Its count includes its share of the bonds, so a formally empty shell has one too.", "Energies are from the Fermi level, and states are counted down to −12 eV, or −17 for Ba 5p, Sn 5s, Sn 5p, As 4s and As 4p. A shell may have gaps between its marks, so its centre is a mean and needn't be a level. Weight in a distant band can pull a mark far out, and the centre too.", "Densities of states are of both spins, and are converged to about 5%, except beside narrow peaks and in dips. Those at the Fermi level are averaged over about 0.1 eV, so beside a steep edge they take in its tail.", "The rest of the states lies in shells that aren't named, such as most elements' outer s, or in no orbital, as between the atoms. Most metals' empty p shells aren't projected on, so their neighbours' counts and shares take in part of that weight.", "The empty d shell of Ba is projected on for the shares, and not for the counts.", "The d shell of Ba is wide enough to take in part of the neighbours' states, so its weight at the Fermi level can be too high.", "These states are calculated without spin–orbit coupling, which would split Ba 5p, Pt 5d and Sn 5p."], "structure": {"cell": {"a": 4.604, "c": 10.291}, "sites": [["Ba", "2g", 0, 0.5, 0.2437], ["Pt", "1a", 0, 0, 0], ["Pt", "1b", 0.5, 0.5, 0], ["Pt", "2g", 0, 0.5, 0.6293], ["Sn", "1c", 0.5, 0.5, 0.5], ["As", "1d", 0, 0, 0.5], ["As", "2g", 0, 0.5, 0.8808]], "relaxed_in": "r²SCAN", "starting_structure": "a calculated one from the Alexandria database"}, "values": {"filled_shells": {"Ba 5p": {"electrons_per_atom": 6.0, "centre_eV": -13.25, "lower_mark_eV": -13.7, "upper_mark_eV": -11.6}, "Pt 5d": {"electrons_per_atom": 9.1, "centre_eV": -3.37, "lower_mark_eV": -5.2, "upper_mark_eV": -1.5}, "Sn 5s": {"electrons_per_atom": 1.6, "centre_eV": -7.55, "lower_mark_eV": -9.7, "upper_mark_eV": -1.7}, "Sn 5p": {"electrons_per_atom": 2.8, "centre_eV": -3.41, "lower_mark_eV": null, "upper_mark_eV": -0.5}, "As 4s": {"electrons_per_atom": 1.8, "centre_eV": -11.46, "lower_mark_eV": -13.1, "upper_mark_eV": -4.9}, "As 4p": {"electrons_per_atom": 3.7, "centre_eV": -4.0, "lower_mark_eV": -6.3, "upper_mark_eV": -0.6}}, "states_at_the_fermi_level_per_eV_per_atom": 0.57, "mean_states_per_eV_per_atom_in_ranges_from_the_fermi_level": {"−1.5 to 0 eV": 0.55, "−0.3 to 0 eV": 0.56, "0 to 0.3 eV": 0.5, "0 to 1.5 eV": 0.38}, "shares_at_the_fermi_level_percent": {"Pt 5d": 33, "As 4p": 29, "Ba 5d": 17, "Sn 5p": 7, "As 4s": 4, "Sn 5s": 2, "the rest": 8}, "states_at_the_fermi_level_per_eV_per_atom_of_its_element": {"Ba 5d": 0.47, "Pt 5d": 0.47, "Sn 5s": 0.13, "Sn 5p": 0.42, "As 4s": 0.072, "As 4p": 0.55}}, "ground_state": {"method": "r²SCAN", "program": "our DFT code", "energy_above_hull_meV_per_atom": 123, "magnetic_order": "none"}, "notes_on_the_results": {"notes": ["Part of Sn 5p lies far down, among the s bands, which pull its lower mark down to −8.6 eV, so that isn't given as a value.", "Within 1.5 eV of the Fermi level the density of states, per eV and atom and averaged over about 0.1 eV, is highest (0.87) at −1.00 eV. It stays above half of that from −1.18 to +0.23 eV. Within 1.5 eV of the Fermi level it is lowest (0.25) at the upper end of that range."]}, "run_times": {"this_property": ["Our DFT code, r²SCAN single point with density of states, 2 runs (10 atoms, 256 k-points, 1,372-point k-mesh for the density of states): 52 to 60 s each on 16 vCPUs (Intel Xeon).", "Of these, the runs added for the analysis of the shells (methods run: r²SCAN) used 16 vCPU-minutes.", "Of these, the runs added for the analysis of the Fermi level (methods run: r²SCAN) used 14 vCPU-minutes.", "A calculation may also rest on runs that weren't added for it."]}}